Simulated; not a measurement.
{"formula": "Ti6PdSn2", "space_group": "P-62m", "property": "magnetic ordering temperature, exchange couplings and magnons", "method": {"name": "r²SCAN linear response, with a classical Monte Carlo", "program": "The DFT code and UppASD 6.0.2"}, "notes": ["The spins are turned slightly, with all the electrons free to relax, and the energy is mapped on E = −Σ J e·e over pairs of unit vectors, so a positive J favours parallel spins.", "The response is on a k-mesh of 300 points, with 192 empty bands and a smearing of 0.1 eV.", "The model leaves out anisotropy, which can hold a collinear order against a small gain.", "The Curie–Weiss temperature is much rougher than an ordering temperature, and can have the wrong sign where couplings compete.", "A coupling's neighbours are the number of such pairs that an atom of its first site has, on average.", "An element's sites are numbered as they come in the structure.", "The values leave out spin–orbit coupling.", "The remaining notes are on the crystal's structure and ground state.", "r²SCAN can give a metal moments that are too large, or that the real one lacks, and can choose the wrong order."], "caution": "Some of these results are doubtful; see the notes after them.", "values": {"neel_temperature_K": null, "mean_field_temperature_K": null, "curie_weiss_temperature_K": -426, "model_keeps_the_order": false, "magnon_bandwidth_meV": null, "mean_spins_with_what_they_induce_μB": {"Ti1": 0.85}, "chief_couplings": [{"pair": "Ti1–Ti1", "distance_Å": 3.31, "neighbours": 0.667, "spins": "opposed", "J_meV": -37.3}, {"pair": "Ti1–Ti1", "distance_Å": 3.31, "neighbours": 1.33, "spins": "opposed", "J_meV": -22.6}, {"pair": "Ti1–Ti1", "distance_Å": 4.04, "neighbours": 2.67, "spins": "opposed", "J_meV": -17.8}, {"pair": "Ti1–Ti1", "distance_Å": 4.04, "neighbours": 1.33, "spins": "parallel", "J_meV": -11.6}, {"pair": "Ti1–Ti1", "distance_Å": 5.13, "neighbours": 1.33, "spins": "opposed", "J_meV": -2.2}, {"pair": "Ti1–Ti1", "distance_Å": 5.13, "neighbours": 0.667, "spins": "parallel", "J_meV": 0.7}, {"pair": "Ti1–Ti1", "distance_Å": 5.22, "neighbours": 2.67, "spins": "parallel", "J_meV": 1.2}, {"pair": "Ti1–Ti1", "distance_Å": 5.22, "neighbours": 2.67, "spins": "parallel", "J_meV": 0.7}, {"pair": "Ti1–Ti1", "distance_Å": 5.22, "neighbours": 2.67, "spins": "opposed", "J_meV": 0.0}, {"pair": "Ti1–Ti1", "distance_Å": 6.11, "neighbours": 2.67, "spins": "parallel", "J_meV": 1.9}, {"pair": "Ti1–Ti1", "distance_Å": 6.11, "neighbours": 1.33, "spins": "opposed", "J_meV": 0.7}, {"pair": "Ti1–Ti1", "distance_Å": 6.63, "neighbours": 0.667, "spins": "parallel", "J_meV": -2.5}, {"pair": "Ti1–Ti1", "distance_Å": 6.63, "neighbours": 1.33, "spins": "parallel", "J_meV": 0.0}, {"pair": "Ti1–Ti1", "distance_Å": 7.76, "neighbours": 8, "spins": "67% opposed", "J_meV": 0.6}]}, "structure": {"cell": {"a": 7.559, "c": 3.315}, "sites": [["Ti", "3f", 0.3918, 0, 0], ["Ti", "3g", 0.7427, 0, 0.5], ["Pd", "1a", 0, 0, 0], ["Sn", "2d", "1/3", "2/3", 0.5]], "relaxed_in": "r²SCAN", "starting_structure": "a calculated one from the Alexandria database"}, "ground_state": {"method": "r²SCAN", "program": "dft", "energy_above_hull_meV_per_atom": 63, "magnetic_order": "antiferromagnetic"}, "notes_on_the_results": {"notes": ["With all its spins parallel, the crystal lies 29 meV per spin above this order in r²SCAN, which is far less than in the model. So its spins don't follow the model, and none of these values can be relied on.", "In this calculation it is a metal.", "All of one atom's couplings add up to: Ti1 +98.6 meV. In such a sum each counts as positive where it favours this order. The model fades them out between 7 and 14 Å, and each sum is of the faded ones, though the chief couplings are given whole. Pairs that the crystal's symmetry relates have different couplings in this order, which no Heisenberg model on a rigid lattice would give. The couplings are therefore averaged, and then add up to: Ti1 +80.4 meV. In the model, parallel spins lie 96 meV per spin above this order, with the structure held.", "Cooled in UppASD, the model ends in a spiral or canted state, 6.4 meV per spin below this order. That gain is 13.7% of the cooled state's energy. In that state the Ti1–Ti1 pairs at 4.04 Å that are parallel in this order have a mean cosine of −0.50, and the Ti1–Ti1 pairs at 4.04 Å that are opposed in this order have a mean cosine of −0.50. That is for the averaged couplings. With those that were calculated, a small turn lowers this order's energy.", "In a classical Monte Carlo (UppASD) the cooled state orders at 193 K, against 361 K in mean field. Since that state isn't the collinear order that was calculated, neither of its temperatures is given as a value. Couplings from small turns may not hold so far from the calculated order, so they suggest only that turning some spins would lower it. Moments this small change their size as they turn, which the model leaves out, so the temperatures may be wrong by a factor of two or more.", "The remaining notes are on the crystal's structure and ground state.", "In its magnetic order, a distortion strains the crystal by up to 0.2%, which is averaged out in the structure that is given."]}, "run_times": {"this_property": ["r²SCAN single point (18 atoms, 48 k-points, spin-polarised, light settings): 47 s on 4 vCPUs (AMD EPYC).", "r²SCAN single point with exchange couplings (18 atoms, 300 k-points, spin-polarised): 86 min on 16 vCPUs (AMD EPYC).", "UppASD, classical Heisenberg Monte Carlo temperature scan with the model's ground state (6 spins and 660 couplings per cell, supercells of some thousands of spins): 37 s on 16 vCPUs (AMD EPYC).", "Together these used 23 vCPU-hours."]}}